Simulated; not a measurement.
{"molecule": "GaCl3(PH3)", "what": "The cross section and rate for the ionisation of trichloro(phosphine)gallium by electrons, with its polarisability, in the gas", "formula": "H3Cl3GaP", "ligands": {"PH3": "phosphine"}, "about": "Each species is calculated as one molecule in vacuum, in its lowest form found. Molecules are chosen to fill series, and some have never been made.", "series": ["The ions of MCl3(PH3), in the gas", "The ions of Ga(PH3)X3, in the gas", "The ions of GaCl3L (L neutral), in the gas", "The ions of GaClₙ(PH3), in the gas"], "method": {"structure": "The lowest form found of the neutral, a singlet, from starts that the learned potential OrbMol-v2 proposed. It was relaxed in ωB97X-D3(BJ), in PySCF.", "cross_section": "The binary-encounter-Bethe (BEB) model of Kim and Rudd (Phys. Rev. A 50, 3954), a formula with no fitted constant, on the binding and kinetic energies of Hartree–Fock orbitals from PySCF 2.15.1. Those are in def2-TZVP. The level with the largest share (95%) of the orbital that ωB97X-D3(BJ)'s ion lacks is moved to ωB97M-V's vertical ionisation energy, as is any that lies above that, and the others keep Hartree–Fock's energies, which are often too deep. The rates depend strongly on those levels, so they're rougher than the peak. It's the total over all the ions that a collision gives, but leaves out excitation followed by autoionisation. Orbitals of like energies are listed together. Atoms beyond Ne have that basis uncontracted, and SBKJC core potentials, after Huo and Kim (Chem. Phys. Lett. 319, 576). Ionisation from those cores is left out.", "on_G₀W₀'s_levels": "The same sum, on ωB97X-D3(BJ)'s orbitals in that basis, with their binding energies from PySCF's G₀W₀ (density-fitted, by analytic continuation), and with no level moved. Each estimates a band of the photoelectron spectrum, without spin–orbit coupling, though beyond about 20 eV a real band often breaks up into satellites. Levels that DFT puts deeper than 40 eV only keep DFT's energies, and are marked so. A level's make-up is Löwdin's, in the free atoms' orbitals.", "dipole_and_polarisability": "ωB97M-V without its VV10 term, in PySCF, with all electrons in x2c-TZVPPall and diffuse functions. The polarisability is the electronic part alone, from the dipole in small static fields."}, "checks_against_measurements": ["On 13 measured peak cross sections of main-group molecules (etchants, CO2 and halides of Si, Ga, Ge and Sn), BEB on Hartree–Fock's levels is off by a mean of 1.54 Å² (20.6%), and it misses the limits that were set beforehand (20% in values, 50% in their differences, and 85% of those with the right sign). Its mean signed error is -9.8%, and its largest is 3.71 Å². Its differences between related molecules are 38% off, and 10 of the 11 that are clearly not zero have the right sign. On those 13, BEB on G₀W₀'s levels is off by 22.7%, and misses the limits too. On 7 more (alcohols, oxides of nitrogen and C2H2), which are too few to judge, the two are off by 12.5% and 20.6%, or 16.1% and 19.5% with a rough value for SiMe4.", "The rates, and the cross sections away from the peak, aren't checked.", "On 240 measured photoelectron bands up to 20 eV, of 50 small closed-shell molecules with no metal (matched in order), G₀W₀ is off by a mean of 0.24 eV (1.6%) and at most 1.0 eV, which passes the limit of 3% that was set beforehand. On 58 measured first bands of closed shells, many with heavy atoms, G₀W₀ is off by a mean of 0.15 eV (1.3%) and at most 0.5 eV, which passes the limit of 3% that was set beforehand. Radicals' aren't checked.", "On 16 measured polarisabilities (of hydrides, halides, three metallocenes and OsO4), ωB97M-V is off by a mean of 0.31 Å³ (3.6%), which passes the limit of 6% that was set beforehand, as do its trends. It had no case like this one, so this counts as unchecked."], "vertical_ionisation_energy_eV": {"ωB97M-V": 10.93, "PBE0-D3(BJ)": 10.48, "r²SCAN-D4": 10.2, "B2GP-PLYP-D3(BJ)": 10.8, "CCSD(T)": 11.05}, "Hartree–Fock_orbitals_[binding_eV,kinetic_eV,electrons]": [[11.7, 25.5, 2, "moved to the ionisation energy"], [11.9, 23.9, 2], [12.2, 26.4, 4], [12.4, 25.1, 4], [13.8, 24.2, 4], [14.0, 20.1, 2], [16.8, 17.0, 4], [17.0, 19.6, 2], [25.6, 11.6, 2], [28.7, 29.4, 4], [29.3, 21.7, 2], [33.6, 343.8, 10], [124.7, 166.7, 6], [180.6, 88.5, 2]], "BEB_cross_section_Å²": {"12 eV": 0.135, "15 eV": 2.02, "20 eV": 5.95, "30 eV": 11.2, "50 eV": 15.3, "70 eV": 16.1, "100 eV": 15.5, "200 eV": 12.1, "500 eV": 7.12, "1000 eV": 4.35}, "its_peak": {"eV": 70, "Å²": 16.1}, "BEB_rate_coefficient_for_Maxwellian_electrons_m³_per_s": {"kT = 2 eV": {"value": 2.6e-16, "with_the_methods'_highest_and_lowest_ionisation_energies": [2.6e-16, 3.1e-16]}, "kT = 3 eV": {"value": 2.7e-15, "with_the_methods'_highest_and_lowest_ionisation_energies": [2.6e-15, 2.9e-15]}, "kT = 5 eV": {"value": 2e-14, "with_the_methods'_highest_and_lowest_ionisation_energies": [2e-14, 2.1e-14]}, "kT = 10 eV": {"value": 1.1e-13, "with_the_methods'_highest_and_lowest_ionisation_energies": [1.1e-13, 1.1e-13]}}, "on_G₀W₀'s_levels": {"G₀W₀_levels_[binding_eV,kinetic_eV,electrons,make-up]": [[11.2, 25.5, 4, "84% Cl 3p"], [11.6, 27.1, 8, "99% Cl 3p"], [13.0, 25.0, 4, "84% Cl 3p"], [13.2, 20.9, 2, "46% Cl 3p, 28% P 3p"], [16.0, 17.0, 4, "48% H 1s, 46% P 3p"], [16.0, 20.2, 2, "42% Cl 3p, 25% Ga 4s"], [23.1, 16.1, 2, "55% P 3s, 34% H 1s"], [24.2, 80.6, 4, "71% Cl 3s"], [24.9, 72.9, 2, "66% Cl 3s"], [27.3, 353.1, 4, "100% Ga 3d"], [27.4, 286.3, 6, "82% Ga 3d"], [106.6, 165.5, 6, "100% Ga 3p", "DFT's"], [157.4, 87.8, 2, "99% Ga 3s", "DFT's"]], "BEB_cross_section_Å²": {"12 eV": 0.361, "15 eV": 2.77, "20 eV": 7.1, "30 eV": 12.7, "50 eV": 16.9, "70 eV": 17.6, "100 eV": 16.8, "200 eV": 13.2, "500 eV": 7.79, "1000 eV": 4.78}, "its_peak": {"eV": 68, "Å²": 17.6}, "BEB_rate_coefficient_for_Maxwellian_electrons_m³_per_s": {"kT = 2 eV": 3.7e-16, "kT = 3 eV": 3.5e-15, "kT = 5 eV": 2.4e-14, "kT = 10 eV": 1.3e-13}, "agreement": "Its first level, at 11.16 eV, is 2% above ωB97M-V's vertical ionisation energy without its spin–orbit shift. Its peak is 9% above that on Hartree–Fock's levels, and its rate at kT = 3 eV is 29% above theirs."}, "in_ωB97M-V": {"dipole_moment_D": 5.84, "mean_polarisability_Å³": 14.6}, "atoms_in_ωB97X-D3(BJ)_Å": "Ga 0.000 0.000 0.000; Cl 1.517 0.586 -1.406; Cl -0.729 -2.017 -0.146; Cl 0.125 0.848 1.971; P -1.928 1.232 -0.886; H -2.321 0.929 -2.198; H -3.139 1.085 -0.193; H -1.811 2.628 -0.946", "run_times": ["ωB97X-D3(BJ) relaxations of a neutral species, with its vibrations, and its single points in four functionals and with spin–orbit coupling, and its ions at that structure, its Hartree–Fock orbitals and its dipole in small fields, in PySCF (8 atoms): 939 s on 4 vCPUs (AMD EPYC).", "ωB97X-D3(BJ) single points of a neutral and its cation, with the neutral's Hartree–Fock orbitals and G0W0 levels, in PySCF (8 atoms): 125 s on 4 vCPUs (AMD EPYC)."]}